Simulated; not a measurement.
{"formula": "SrC2O2N2", "space_group": "R3c", "property": "surface energy and band edges", "of": {"face": "(1 0 -1 4)", "terminations": ["half a plane of Sr, with SrO at 1.02 Å beneath it as cut", "half a plane of Sr, with O at 0.54 Å beneath it as cut"]}, "method": {"name": "r²SCAN on a slab", "program": "dft"}, "notes": ["The cut leaves half of one plane on each side, and a face that ends in a whole plane can have very different values.", "The cut breaks 10.5 Sr–O (2.53 to 3.06 Å) and 1.2 Sr–N (2.59 to 2.60 Å) bonds per nm², for the two new faces together.", "The slab's two sides differ, so its energy and stress are their means, and any pair of numbers is in the order of the terminations.", "The slab is bare and stoichiometric. A learned potential (PET-OMat) chose its cut.", "The remaining notes are on the crystal's structure and ground state.", "The gap in r²SCAN is typically 20 to 30% too narrow, by our tests."], "caution": "Some of these results are doubtful; see the notes after them.", "structure": {"cell": {"a": 11.914, "c": 12.56}, "sites": [["Sr", "18b", 0.0049, 0.3573, 0], ["C", "18b", 0.1204, 0.022, 0.1416], ["C", "18b", 0.1263, 0.0423, 0.8811], ["O", "18b", 0.141, 0.4278, 0.8132], ["O", "18b", 0.1704, 0.4175, 0.5421], ["N", "18b", 0.023, 0.1247, 0.6405], ["N", "18b", 0.0442, 0.1306, 0.3827]], "relaxed_in": "r²SCAN", "starting_structure": "a measured one from the Crystallography Open Database", "slab": {"atoms": 252, "thickness_A": 18.0, "surface_cell": {"a": 11.91, "b": 14.38, "gamma": 90.0}}}, "values": {"mean_surface_energy_J_per_m2": null, "ionisation_energy_eV": null, "electron_affinity_eV": null}, "ground_state": {"method": "r²SCAN", "program": "dft", "energy_above_hull_meV_per_atom": 0, "magnetic_order": "none"}, "notes_on_the_results": {"notes": ["As cut, the slab has an electric field inside, from a polar cut or from charge that passes between its sides, and it wasn't relaxed. Another termination of this face needn't have one. Such a field tilts a slab's levels, and makes its energy depend on its thickness. So its figures are unreliable, and none is given as a value."], "on_the_method": {"known_error": "None applies, since it gives no value."}}, "run_times": {"this_property": ["The learned potential PET-OMat, first guess at the structure, which DFT may not use (42 atoms): 10 s on 4 vCPUs (Intel Xeon).", "The learned potential PET-OMat, screening and relaxations of candidate slabs, 8 runs: from 13 s (at most 128 atoms) to 16 min (at most 200 atoms, 6 faces) on 16 vCPUs, summing to 53 min.", "r²SCAN single point, 13 runs: from 19 s (84 atoms, 4 k-points, cell with vacuum) to 14 min (252 atoms, 21 k-points, cell with vacuum) on 16 vCPUs (AMD EPYC), summing to 62 min.", "r²SCAN single point (42 atoms, 32 k-points): 21 s on 4 vCPUs (AMD EPYC).", "r²SCAN single point, 4 runs (42 atoms): from 17 s (24 k-points) to 61 s (30 k-points) on 4 vCPUs, summing to 3.0 min.", "r²SCAN single point (84 atoms, 6 k-points, cell with vacuum): 24 s on 16 vCPUs (AMD EPYC).", "r²SCAN relaxation in a fixed cell (84 atoms, 4 k-points, cell with vacuum, 6 steps): 4 s on one H100 GPU.", "r²SCAN relaxation in a fixed cell (126 atoms, 4 k-points, cell with vacuum, 8 steps): 73 s on 16 vCPUs (AMD EPYC).", "r²SCAN single point with band energies (126 atoms, 6 k-points, bands at 17 k-points, cell with vacuum): 2.3 min on 16 vCPUs (AMD EPYC).", "r²SCAN single point with band energies (42 atoms, 3×3×3 k-mesh, bands at 1 k-point): 20 s on 4 vCPUs (AMD EPYC).", "HSE06 single point with band energies (42 atoms, 3×3×3 k-mesh, bands at 1 k-point): 48 s on 16 vCPUs (AMD EPYC).", "HSE06 single point (84 atoms, 4 k-points, cell with vacuum): 2.0 min on 16 vCPUs (AMD EPYC).", "Together these used 33 vCPU-hours and 4 s of an H100.", "These runs were for 7 cuts of its faces together."]}}